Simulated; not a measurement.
{"formula": "La2ScAu3Ga4", "space_group": "P-4m2", "property": "Bader charges", "method": {"name": "r²SCAN, with Bader's analysis of the density", "program": "our DFT code", "known_error": "In our tests on over 100 crystals, our DFT code's and VASP's mean charges of an element differed by 0.01 e in the median, and by about 0.3 e at most, in perchlorates, where our DFT code's match a calculation with all the electrons."}, "notes": ["Sites are numbered by element in the order of the structure's list, and are given only where an element's atoms differ by 0.05 e or more.", "A Bader charge is not an oxidation state: in a salt it's usually smaller, and in an alloy it also counts how the atoms share the space.", "Our own script averages the atoms' charges, and gives any maximum of the density on a bond between two like atoms of a non-metal or metalloid to those atoms.", "Electrons between the atoms, as in an electride, count as an atom's unless the density has a maximum there.", "The values leave out spin–orbit coupling."], "values": {"mean_charges_e": {"La": 1.58, "Sc": 1.49, "Au": -1.36, "Ga": -0.14}, "charges_of_unlike_sites_e": {"Au1": -1.44, "Au2": -1.33, "Ga1": 0.35, "Ga2": 0.34, "Ga3": -0.62}, "mean_basin_volumes_Å3": {"La": 22.9, "Sc": 12.4, "Au": 27.0, "Ga": 18.7}}, "structure": {"cell": {"a": 4.337, "c": 11.391}, "sites": [["La", "2g", 0, 0.5, 0.2583], ["Sc", "1a", 0, 0, 0], ["Au", "1b", 0.5, 0.5, 0], ["Au", "2g", 0, 0.5, 0.6274], ["Ga", "1c", 0.5, 0.5, 0.5], ["Ga", "1d", 0, 0, 0.5], ["Ga", "2g", 0, 0.5, 0.8512]], "relaxed_in": "r²SCAN", "starting_structure": "a calculated one from the Alexandria database"}, "ground_state": {"method": "r²SCAN", "program": "our DFT code", "energy_above_hull_meV_per_atom": 76, "magnetic_order": "none"}, "run_times": {"this_property": ["Our DFT code, r²SCAN single point with Bader charges (10 atoms, 384 k-points): 36 s on 4 vCPUs (AMD EPYC)."]}}